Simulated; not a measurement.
{"formula": "Rh2Ga3", "space_group": "P-3m1", "property": "orbital make-up of the electronic states", "method": {"name": "r²SCAN, with Löwdin's projections of the states", "program": "our DFT code", "known_error": "In our tests on 61 crystals, our DFT code and VASP agreed within 0.05 eV on a centre and 1 point on a share nine times in ten, but another choice of orbitals often changes a share by 10 to 60% of itself, and typically moves a centre by 0.1 eV, or by 0.3 for an early metal's d and 0.7 for a metal's p."}, "notes": ["Our DFT code projects the states on free atoms' orbitals, made orthogonal by Löwdin's method, and our own script averages over energy, so counts and shares are approximate.", "A shell's centre is the mean energy of the middle 80% of its filled states, over all its element's atoms, and its marks are the means around their 10% and 90% points. Its count includes its share of the bonds, so a formally empty shell has one too.", "Energies are from the Fermi level, and states are counted down to −12 eV, or −17 for Ga 4s and Ga 4p. A shell may have gaps between its marks, so its centre is a mean and needn't be a level. Weight in a distant band can pull a mark far out, and the centre too.", "Densities of states are of both spins, and are converged to about 5%, except beside narrow peaks and in dips. Those at the Fermi level are averaged over about 0.1 eV, so beside a steep edge they take in its tail.", "The rest of the states lies in shells that aren't named, such as most elements' outer s, or in no orbital, as between the atoms. Most metals' empty p shells aren't projected on, so their neighbours' counts and shares take in part of that weight."], "structure": {"cell": {"a": 4.163, "c": 5.137}, "sites": [["Rh", "2d", "1/3", "2/3", 0.1535], ["Ga", "1a", 0, 0, 0], ["Ga", "2d", "1/3", "2/3", 0.6396]], "relaxed_in": "r²SCAN", "starting_structure": "a calculated one from the Alexandria database"}, "values": {"filled_shells": {"Rh 4d": {"electrons_per_atom": 8.4, "centre_eV": -2.73, "lower_mark_eV": -5.2, "upper_mark_eV": -1.0}, "Ga 4s": {"electrons_per_atom": 1.0, "centre_eV": -7.15, "lower_mark_eV": -9.5, "upper_mark_eV": -3.7}, "Ga 4p": {"electrons_per_atom": 2.0, "centre_eV": -3.83, "lower_mark_eV": -8.0, "upper_mark_eV": -0.7}}, "states_at_the_fermi_level_per_eV_per_atom": 0.57, "mean_states_per_eV_per_atom_in_ranges_from_the_fermi_level": {"−1.5 to 0 eV": 0.6, "−0.3 to 0 eV": 0.61, "0 to 0.3 eV": 0.46, "0 to 1.5 eV": 0.31}, "shares_at_the_fermi_level_percent": {"Rh 4d": 51, "Ga 4p": 38, "Ga 4s": 6, "the rest": 5}, "states_at_the_fermi_level_per_eV_per_atom_of_its_element": {"Rh 4d": 0.73, "Ga 4s": 0.055, "Ga 4p": 0.36}}, "ground_state": {"method": "r²SCAN", "program": "our DFT code", "energy_above_hull_meV_per_atom": 73, "magnetic_order": "none"}, "notes_on_the_results": {"notes": ["Within 1.5 eV of the Fermi level the density of states, per eV and atom and averaged over about 0.1 eV, is highest (1.15) at the lower end of that range. Within 1.5 eV of the Fermi level it is lowest (0.15) at +1.40 eV."]}, "run_times": {"this_property": ["Our DFT code, r²SCAN single point with density of states (5 atoms, 700 k-points, 4,212-point k-mesh for the density of states): 28 s on 4 vCPUs (AMD EPYC)."]}}